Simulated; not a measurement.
{"formula": "ZnZrNb2O8", "space_group": "P2", "property": "point defect", "of": {"defect": "Al on Zn's site"}, "method": {"name": "HSE06 supercell at one k-point, with the atoms held where r²SCAN left them after a search in PBEsol, and corrected for its size", "program": "VASP 6.6.1, with our DFT code for the band gap and the permittivities, and pydefect 0.10.1 for the correction"}, "notes": ["Charges from +1 to −1 were calculated, in a supercell of 96 atoms whose images lie 11.2 Å apart. There, at one mean-value k-point, away from Γ, VASP relaxed ten defect structures with PBEsol, and then, with r²SCAN, the best at each charge that the defect held. A relaxation stops, often at its first step in the second functional, once it is predicted to gain under 4 meV more in the first or 8 meV in the second, and that gain is counted. One that runs out of steps may have up to 50 meV left. The size correction (after Kumagai and Oba) uses a static permittivity of 22 to 45 by axis.", "Only the nearest neighbours are listed, so longer bonds may be left out.", "In such a compound of Nb, HSE06's gap may be too wide as well as too narrow, and the levels' depths err with it.", "The remaining notes are on the crystal's structure and ground state.", "In a wide-gap oxide of Ti, V, Nb, Ta, Mo or W, the gap in r²SCAN is typically 0 to 15% below the measured edge of absorption, by our tests."], "caution": "Some of these results are doubtful; see the notes after them.", "values": {"host_band_gap_eV": 4.86, "stable_charges": [1, 0], "further_charges_may_be_stable": true, "transition_levels": [{"charges": "+1/0", "above_valence_band_eV": 4.13, "below_conduction_band_eV": 0.72}]}, "structure": {"cell": {"a": 4.822, "b": 5.733, "c": 5.06, "beta": 91.12}, "sites": [["Zn", "1a", 0, 0, 0], ["Zr", "1b", 0, 0.3766, 0.5], ["Nb", "1c", 0.5, 0.5244, 0], ["Nb", "1d", 0.5, 0.8899, 0.5], ["O", "2e", 0.233, 0.0843, 0.3406], ["O", "2e", 0.2424, 0.3191, 0.838], ["O", "2e", 0.2771, 0.5901, 0.3168], ["O", "2e", 0.285, 0.8039, 0.8114]], "relaxed_in": "r²SCAN", "starting_structure": "a calculated one from the Materials Project"}, "ground_state": {"method": "r²SCAN", "program": "our DFT code", "energy_above_hull_meV_per_atom": 17, "magnetic_order": "none"}, "notes_on_the_results": {"notes": ["VASP then ran HSE06 on three of the defect's structures and on the perfect cell, with the atoms held. Those are the states that were stable in r²SCAN or might become so, and the hybrid hasn't tested any other charge. The valence-band top is the perfect cell's highest level, moved by r²SCAN's step from its k-point to the true top, and the gap of 4.9 eV is HSE06's by our DFT code.", "As the Fermi level rises through the gap, the defect's charge goes from +1 to 0. (+1/0) lies 4.13 eV above the valence-band top and 0.72 eV below the conduction-band bottom. No negative state was found to be stable in the gap (but no starting structure put a second electron into the first one's distortion).", "Counting from the valence-band top, the study from r²SCAN's energies, in the same gap, has (+1/0) at 4.11 eV. That study's energy at a charge of 0 isn't plain r²SCAN's, whose self-interaction tends to spread a carrier. The trapped electron's energy is taken from its orbital, as calculated in the same structure without that carrier.", "At a charge of +1, it has 6 O at 1.91 to 2.06 Å, where Zn had 6 O at 2.03 to 2.33 Å. At a charge of 0, with one unpaired electron and 83% of the atoms' spin on one Nb, it has 6 O at 1.92 to 2.09 Å, where Zn had 6 O at 2.03 to 2.33 Å.", "With self-interaction taken out, the study in r²SCAN traps an electron 0.74 eV from the conduction-band bottom, at a charge of 0. Methods can differ by half an eV or more on such a carrier, even on one structure.", "At a charge of −1 the extra electrons spread widely from each of the search's usual starting structures that settled in PBEsol, whose conduction band lies too low. So four distorted starting structures were relaxed again at a k-point where that band lies 0.13 eV higher. None gave a settled structure with those electrons localised in the gap. A DX centre isn't ruled out."], "on_the_method": {"known_error": "Twenty donors' levels were 0.13 eV from measured ones on average, but the eight deeper than 0.1 eV were 0.3 off and the worst 1.2."}}, "run_times": {"this_property": ["Our DFT code, r²SCAN single point (12 atoms, 72 k-points): 16 s on 4 vCPUs (Intel Xeon Platinum 8259CL).", "Our DFT code, HSE06 single point with band energies (12 atoms, 40 k-points, bands at 6 k-points): 50 s on 16 vCPUs (AMD EPYC).", "Our DFT code, r²SCAN single point with band energies (12 atoms, 144 k-points, bands at 4 k-points): 14 s on 4 vCPUs (AMD EPYC).", "Our DFT code, r²SCAN DFPT Γ-point phonons, permittivity and Born charges with their ground state (12 atoms, 72 k-points, further k-points of its own for the field's response): 29 s on 16 vCPUs (AMD EPYC).", "pydefect, finite-size charge corrections, 19 runs: 2 to 4 s each on 4 vCPUs (AMD EPYC), summing to 55 s.", "Its runs, timed or not, include those on the perfect crystal, and the semilocal search for the defect's structures."]}}